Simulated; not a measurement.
{"formula": "TbHoN2", "space_group": "R-3m", "property": "band gap", "method": {"name": "HSE06, without phonons or spin–orbit coupling", "program": "our DFT code", "known_error": "In our tests on six semiconductors with 4f electrons in the core, HSE06's gap was narrower than the measured one, mostly an edge of absorption, by 0.35 eV on average and by up to 0.6."}, "notes": ["Real 4f levels can lie within the gap, and absorb light below it.", "Coordinates of k are in the reciprocal axes of the conventional cell.", "The remaining notes are on the crystal's structure and ground state.", "Tb and Ho are calculated as trivalent, with their 4f electrons held in the core, so those moments and levels are left out. Their PAW files are pslibrary's, regenerated with an added f projector that was set by agreement with VASP."], "structure": {"cell": {"a": 3.457, "c": 16.937}, "sites": [["Tb", "3a", 0, 0, 0], ["Ho", "3b", 0, 0, 0.5], ["N", "6c", 0, 0, 0.2489]], "relaxed_in": "r²SCAN", "starting_structure": "a calculated one from the Alexandria database"}, "values": {"band_gap_eV": 0.84, "gap_type": "indirect", "valence_top_at": "Γ", "conduction_bottom_at": "zone-boundary point k = (0, 0.5, 1)", "least_direct_gap_eV": 1.26, "least_direct_gap_at": "zone-boundary point k = (0, 0.5, 1)"}, "ground_state": {"method": "r²SCAN", "program": "our DFT code", "energy_above_hull_meV_per_atom": 3, "band_gap_eV": 0.36, "magnetic_order_without_4f_moments": "none"}, "run_times": {"this_property": ["Our DFT code, HSE06 single point (4 atoms, 256 k-points): 10 s on 16 vCPUs (Intel Xeon)."]}}